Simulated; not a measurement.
{"formula": "Pt2Sn3", "space_group": "P6_3/mmc", "property": "Mössbauer parameters", "of": {"nucleus": "119Sn"}, "method": {"name": "r²SCAN", "program": "dft", "known_error": "In our tests its isomer shifts missed 27 measured ones by 0.12 mm/s on average, and its splittings were typically a quarter off, and too large for tin(II)."}, "notes": ["The parameters are for atoms at rest. The splitting has the sign of eQVzz, for the excited nucleus's tabulated quadrupole moment Q of −132 mb (Stone, IAEA, INDC(NDS)-0833, 2021). A site's number counts its element's sites in the structure's order.", "The isomer shift is against CaSnO₃ or SnO₂, from the density at the nucleus by a straight line that is fitted to measured shifts. How well it ranks similar crystals hasn't been tested.", "Spin–orbit coupling is left out, which can move the gradients at and beside Pt and Sn. In our tests it moved some heavy elements' by next to nothing, and Bi's in Bi₂Se₃ by over half."], "values": {"sites": {"Sn1": {"isomer_shift_mm_per_s": 1.97, "quadrupole_splitting_mm_per_s": -0.9, "Vzz_1e21_V_per_m2": 10.8, "asymmetry": 0, "Vzz_axis": "along c"}, "Sn2": {"isomer_shift_mm_per_s": 1.9, "quadrupole_splitting_mm_per_s": -0.28, "Vzz_1e21_V_per_m2": 3.32, "asymmetry": 0, "Vzz_axis": "along c (towards a neighbouring Pt)"}}, "mean_isomer_shift_mm_per_s": 1.92}, "structure": {"cell": {"a": 4.368, "c": 13.068}, "sites": [["Pt", "4f", "1/3", "2/3", 0.1428], ["Sn", "2b", 0, 0, 0.25], ["Sn", "4f", "1/3", "2/3", 0.5714]], "relaxed_in": "r²SCAN", "starting_structure": "a measured one from the Crystallography Open Database"}, "ground_state": {"method": "r²SCAN", "program": "dft", "energy_above_hull_meV_per_atom": 0, "magnetic_order": "none"}, "notes_on_the_results": {"notes": ["By Löwdin's projections, Sn1's valence shell holds 1.53 s and 2.59 p electrons, of which the p orbital along the axis of Vzz holds 0.76 electrons, and the two across it 0.91 each on average; Sn2's valence shell holds 1.45 s and 2.51 p electrons, of which the p orbital along the axis of Vzz holds 0.83 electrons, and the two across it 0.84 each on average. These counts move charge from anions to cations, so they compare only between sites with like neighbours, and to about 0.03 electron. So small an imbalance says little about the gradient. In a few test crystals an s electron was worth about +3.6 mm/s of shift, and a p electron −0.4."]}, "run_times": {"this_property": ["r²SCAN single point with electric field gradients (10 atoms, 2,527 k-points): 13 s on 16 vCPUs (AMD EPYC).", "r²SCAN single point with electric field gradients (10 atoms, 1,125 k-points): 32 s on 4 vCPUs (Intel Xeon).", "r²SCAN single point (10 atoms, 484 k-points): 12 s on 4 vCPUs (AMD EPYC).", "Together these used 6.4 vCPU-minutes."]}}